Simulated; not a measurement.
{"material": "amorphous Si₅₇Sr₂₂Zr₁₅Al₆ oxide", "family": "silicate glasses and oxynitrides", "design": {"base": "Si", "second": "Zr", "second_percent": 15, "third": "Sr", "third_percent": 22, "fourth": "Al", "fourth_percent": 6, "nitrogen": 0}, "nominal_atomic_percent": {"Al": 2.18, "O": 63.64, "Si": 20.73, "Sr": 8.0, "Zr": 5.45}, "method": "The learned potential PET-MAD-S 1.6 cooled 6 melts of about 100 atoms (starting temperature 4000 to 4200 K) at 89 to 92 K/ps, with its pressure corrected to DFT's, to 45% of their starting temperature, and then to 300 K in a few ps. r²SCAN+rVV10 then relaxed each glass's atoms and volume at 0 K. Springs kept the hot anions from pairing. So fast a quench leaves more disorder than a real glass has, and the composition may really crystallise or unmix. VASP then calculated the cells in r²SCAN+rVV10 at one k-point, without spin. A learned potential proposes how the ions follow a strain or a field, and directions in which it slides are pinned. That can leave one cell's modulus a fifth too high. The moduli are Voigt's averages, an upper bound. Neighbours are counted within 1.32 times the cation's usual distance to its three nearest anions, and their means are over the cations. The mean bond length averages each kind of bond's median. The formation energy is from the elements' crystals and molecules, with no correction. The electrons' responses are plain r²SCAN's. The spectrum is of independent electrons on a finer mesh, with the empty bands raised by HSE06's shift. Tauc's line is fitted where α is 30,000 to 200,000 per cm, and no gap is given where it ends well below the cells' lowest transitions. The index is at 633 nm, from ε∞ in a finite field, with that spectrum's dispersion.", "check_against_measurements": {"summary": "Against measurements on dense films and bulk glasses of oxides and oxynitrides, this method's mean error, and its root-mean-square error in a change, were: density 1% low and 5% (45 cases); Young's modulus 18% low and 21% (29 cases); index 1% high and 3% (34 cases); dielectric constant κ 3% low and 37% (76 cases); Tauc gap 13% low and 23% (31 cases, and 1 with no value). Over amorphous materials of all sorts, they were 1% high and 2% for 50 bond lengths, and 1% high and 13% for 53 coordination numbers. No formation energy or thermal conductivity was compared.", "properties": {"density": {"bar": "met", "least_change_taken_as_resolved": "12%"}, "Young's modulus": {"bar": "missed, with an error in a change of 21% (23% among films), against a bar of 11% and 64% for predicting no change", "least_change_taken_as_resolved": "26%"}, "refractive index": {"bar": "missed, with an error in a change of 4.1% among films, against a bar of 3.5% and 19% for predicting no change", "least_change_taken_as_resolved": "7%"}, "dielectric constant κ": {"bar": "missed, with an error in a change of 37% (45% among films), against a bar of 15% and 90% for predicting no change", "least_change_taken_as_resolved": "57%"}, "Tauc gap": {"bar": "missed, with an error in a change of 23%, against a bar of 9% and 39% for predicting no change", "least_change_taken_as_resolved": "26%"}, "mean bond length": {"bar": "missed, with an error in a change of 2.7% among films, against a bar of 2% and 22% for predicting no change", "least_change_taken_as_resolved": "4%"}, "mean coordination number": {"bar": "missed, with an error in a change of 13% (15% among films), against a bar of 10% and 69% for predicting no change", "least_change_taken_as_resolved": "17%"}}}, "density_g_per_cm3": {"mean": 3.335, "standard_error": 0.048, "cells": 6}, "youngs_modulus_gpa": {"mean": 66.028, "standard_error": 3.068, "cells": 5}, "refractive_index": {"mean": 1.649, "standard_error": 0.012, "cells": 4}, "static_dielectric_constant": {"mean": 8.269, "standard_error": 0.536, "cells": 4}, "tauc_gap_ev": {"mean": 5.907, "standard_error": 0.109, "cells": 4}, "mean_coordination": {"mean": 4.876, "standard_error": 0.053, "cells": 6}, "mean_bond_length_angstrom": {"mean": 2.018, "standard_error": 0.009, "cells": 6}, "formation_energy_ev_per_atom": {"mean": -3.186, "standard_error": 0.005, "cells": 6}, "neighbours": {"Al": {"O": {"number": 4.0, "median_distance_angstrom": 1.755}}, "O": {"Al": {"number": 0.126, "median_distance_angstrom": 1.755}, "Si": {"number": 1.309, "median_distance_angstrom": 1.629}, "Sr": {"number": 0.853, "median_distance_angstrom": 2.613}, "Zr": {"number": 0.495, "median_distance_angstrom": 2.088}}, "Si": {"O": {"number": 4.0, "median_distance_angstrom": 1.629}}, "Sr": {"O": {"number": 6.792, "median_distance_angstrom": 2.613}}, "Zr": {"O": {"number": 5.727, "median_distance_angstrom": 2.088}}}, "spectrum": {"note": "Near and below the gap it includes the defect states that so fast a quench leaves.", "photon_energy_ev": [4.9, 5.4, 5.9, 6.4, 6.9, 7.4, 7.9, 8.4, 8.9], "epsilon_2": [0.003, 0.009, 0.038, 0.162, 0.473, 1.006, 1.353, 1.489, 1.662]}, "notes_on_the_results": {"remarks": ["Cell 2 gave no elastic constants. They came out unstable, which this method's noise can cause.", "HSE06's highest filled and lowest empty levels at Γ, which may be a defect's, lie 5.66, 4.84, 5.12, 5.45 eV apart in the cells. It puts the six levels on each side of the gap 1.20 eV further apart, on average, than r²SCAN does.", "Tauc's line is fitted to the cells' mean r²SCAN spectrum of independent electrons, raised by that much, where α is 30,000 to 200,000 cm⁻¹. α first reaches 10,000 cm⁻¹ at 6.15 eV and 100,000 cm⁻¹ at 7.00 eV.", "The cells' own indices are 1.680, 1.655, 1.627, 1.633, and those cells' mean density is 3.300 g/cm³."]}, "run_times": ["melt and quench on the learned potential PET-MAD-S 1.6 (with VASP's single points, to correct its pressure), 6 runs (99 to 102 atoms): 4,795 to 7,086 s each on 4 vCPUs (AMD EPYC).", "r²SCAN+rVV10 relaxation in VASP, 6 runs (99 to 102 atoms): 499 to 1,974 s each on 16 vCPUs (AMD EPYC, Intel Xeon).", "r²SCAN response to a field in VASP, 4 runs (99 to 102 atoms): 1,049 to 1,741 s each on 16 vCPUs (AMD EPYC, Intel Xeon).", "r²SCAN+rVV10 force constants in VASP, 4 runs (99 to 102 atoms): 437 to 867 s each on 16 vCPUs (AMD EPYC, Intel Xeon).", "r²SCAN+rVV10 elastic constants in VASP, 5 runs (99 to 102 atoms): 539 to 964 s each on 16 vCPUs (AMD EPYC).", "HSE06 levels in VASP, 4 runs (99 to 102 atoms): 171 to 280 s each on 16 vCPUs (AMD EPYC, Intel Xeon).", "r²SCAN optical spectrum in VASP, 4 runs (99 to 102 atoms): 477 to 902 s each on 16 vCPUs (AMD EPYC, Intel Xeon).", "r²SCAN+rVV10 elastic constants in VASP, with no result: 694 s on 16 vCPUs (Intel Xeon)."]}